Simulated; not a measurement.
{"formula": "NaTlGeO4", "space_group": "Pnma", "property": "electric field gradients and quadrupole couplings", "method": {"name": "r²SCAN", "program": "dft", "known_error": "In our tests on 74 crystals, 83 quadrupole couplings of various elements lay typically 10% from the measured ones, and within 25% four times in five, though small ones can be far off."}, "notes": ["The gradients are for atoms at rest. Vzz is the tensor's principal value of largest size. A coupling is the size of eQVzz/h, for the isotope's tabulated quadrupole moment Q (Stone, IAEA, INDC(NDS)-0833, 2021). A site's number counts its element's sites in the structure's order.", "Spin–orbit coupling is left out, which can move the gradients at and beside Tl. In our tests it moved some heavy elements' by next to nothing, and Bi's in Bi₂Se₃ by over half.", "We haven't compared a gradient at Tl with measurement, so the known error doesn't cover it.", "The remaining notes are on the crystal's structure and ground state.", "The gap in r²SCAN is typically 20 to 30% too narrow, by our tests."], "values": {"sites": {"Na": {"Vzz_1e21_V_per_m2": 1.06, "asymmetry": 0.35, "Vzz_axis": "at 79° to its shortest bond (to O)", "isotope": "23Na", "quadrupole_coupling_size_MHz": 2.66, "highest_NQR_line_MHz": 1.36}, "Tl": {"Vzz_1e21_V_per_m2": 18.1, "asymmetry": 0.75}, "Ge": {"Vzz_1e21_V_per_m2": -4.89, "asymmetry": 0.67, "isotope": "73Ge", "quadrupole_coupling_size_MHz": 23.2, "highest_NQR_line_MHz": 3.72}, "O1": {"Vzz_1e21_V_per_m2": 10.4, "asymmetry": 0.72, "isotope": "17O", "quadrupole_coupling_size_MHz": 6.42, "highest_NQR_line_MHz": 1.78}, "O2": {"Vzz_1e21_V_per_m2": 10.3, "asymmetry": 0.77, "isotope": "17O", "quadrupole_coupling_size_MHz": 6.37, "highest_NQR_line_MHz": 1.75}, "O3": {"Vzz_1e21_V_per_m2": -8.81, "asymmetry": 0.61, "isotope": "17O", "quadrupole_coupling_size_MHz": 5.45, "highest_NQR_line_MHz": 1.54}}}, "structure": {"cell": {"a": 11.069, "b": 6.517, "c": 5.276}, "sites": [["Na", "4a", 0, 0, 0], ["Tl", "4c", 0.2207, 0.25, 0.4854], ["Ge", "4c", 0.4017, 0.25, 0.9433], ["O", "4c", 0.0488, 0.25, 0.6834], ["O", "4c", 0.3953, 0.25, 0.2714], ["O", "8d", 0.172, 0.5445, 0.2828]], "relaxed_in": "r²SCAN", "starting_structure": "a guess, made by putting other elements into another crystal's structure, and relaxing or resizing it with learned potentials"}, "ground_state": {"method": "r²SCAN", "program": "dft", "energy_above_hull_meV_per_atom": 0, "magnetic_order": "none"}, "run_times": {"this_property": ["r²SCAN single point with electric field gradients (28 atoms, 108 k-points): 24 s on 16 vCPUs (Intel Xeon)."]}}